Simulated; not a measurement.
{"formula": "Hg(NO3)(OH)", "space_group": "P2_1/c", "property": "point defect", "of": {"defect": "interstitial H"}, "method": {"name": "r²SCAN+rVV10 supercell at one k-point, searched from several starting structures in PBEsol, corrected for its size, and set against HSE06's band edges", "program": "VASP 6.6.1, with our DFT code for the band edges and the permittivity, and pydefect 0.10.1 for the correction"}, "notes": ["Charges from +1 to −1 were calculated, in a supercell of 84 atoms whose images lie 9.7 Å apart. There, at one mean-value k-point, away from Γ, VASP relaxed eleven defect structures with PBEsol, and then, with r²SCAN+rVV10, the best at each charge that the defect held. A relaxation stops, often at its first step in the second functional, once it is predicted to gain under 4 meV more in the first or 8 meV in the second, and that gain is counted. One that runs out of steps may have up to 50 meV left. The size correction (after Kumagai and Oba) uses a static permittivity of 6.5 to 9.4 by axis.", "Only its likeliest places were calculated, so a lower one may have been missed. Only the nearest neighbours are listed, so longer bonds may be left out.", "The remaining notes are on the crystal's structure and ground state.", "The gap in r²SCAN+rVV10 is typically 20 to 30% too narrow, by our tests."], "caution": "Some of these results are doubtful; see the notes after them.", "structure": {"cell": {"a": 6.517, "b": 7.163, "c": 7.621, "beta": 114.42}, "sites": [["Hg", "4e", 0.004, 0.1311, 0.2725], ["N", "4e", 0.4135, 0.159, 0.0811], ["H", "4e", 0.2754, 0.6358, 0.9502], ["O", "4e", 0.1095, 0.6305, 0.9024], ["O", "4e", 0.213, 0.1049, 0.0384], ["O", "4e", 0.4266, 0.5722, 0.2977], ["O", "4e", 0.4434, 0.2005, 0.4961]], "relaxed_in": "r²SCAN+rVV10", "starting_structure": "a calculated one from the Materials Project"}, "values": {"stable_charges": null, "transition_levels": null, "formation_energy_with_fermi_level_at_valence_band_top_eV": null, "formation_energy_with_fermi_level_in_mid_gap_eV": null}, "ground_state": {"method": "r²SCAN+rVV10", "program": "our DFT code", "energy_above_hull_meV_per_atom": 0, "magnetic_order": "none"}, "notes_on_the_results": {"notes": ["The band edges are HSE06's, by our DFT code, 3.8 eV apart. Aligned by the mean electrostatic potential, HSE06's valence-band top lies 0.87 eV below r²SCAN+rVV10's, and its conduction-band bottom 0.54 eV above r²SCAN+rVV10's, whose gap is 2.37 eV with the supercell's settings. These values leave out spin–orbit coupling, which narrows the ground state's gap by 0.03 eV. Unless it is said below, a deep level stays put while those edges move, so its depth changes by that edge's shift.", "The defect's levels aren't settled, since at a charge of −1 the whole cell rearranged. Started from the same rearrangement, the perfect supercell gains nothing that matters in PBEsol, so the rearrangement is the defect's own, and reaches too far for this cell.", "The study goes on without counting those runs of the defect, so none of the numbers below is settled. As the Fermi level rises through the gap, the defect's charge goes from +1 to 0, then −1. (+1/0) lies 2.74 eV above the valence-band top and 1.04 eV below the conduction-band bottom: its electron traps itself on a single Hg (one with 2 O neighbours). That comes from the closed shell's own orbital, counted from the band edge, which avoids the self-interaction that spreads such a carrier. This level moves with that edge, so HSE06's shift is no part of its depth. (0/−1) isn't settled: it comes out 3.65 eV above the valence-band top and 0.14 eV below the conduction-band bottom, but would move towards the trapped electron's level by as much as that one is too deep. The crossing (+1/−1) doesn't depend on that, and lies 3.20 eV above the valence-band top. A missing state could only deepen the donor level.", "At a charge of +1, it has 1 O at 0.98 Å. At a charge of −1, it has 1 N at 1.03 Å. At a charge of 0 the defect has the trapped electron. 50% of its orbital is on one Hg, with 11% on one O nearby. The Hg's 2 bonds to O, of 2.16 to 2.22 Å, lengthen by between 0.22 and 0.38 Å. The angle between those two bonds closes from 158° to 139°. Another bond of 1.14 Å, between one H and one O, lengthens by 0.38 Å. Farther out, three O at 2.58 to 6.03 Å move most, by 0.45 to 0.53 Å.", "Formation energy, not settled: 0.89 eV with the Fermi level in mid-gap (−1.00 eV at the valence-band top and 1.61 eV at the conduction-band bottom), with a chemical potential, counted from the element at 0 K, of −1.52 eV for H, in equilibrium with N₂ gas at 1000 K and 1 bar, solid H₂O from the Materials Project and solid HgO from the Materials Project. By these energies the crystal can't form from H₂, N₂ and O₂ at 1000 K and 1 bar (−0.71 eV for H, −1.03 eV for N and −1.10 eV for O), so the growth that needs the least of those gases is taken, whether or not it is the best. Where the energy is below zero, the defect would form until it had moved the Fermi level. From H₂ gas at 1000 K and 1 bar, whatever else that would form, H⁺ costs −1.81 eV with the Fermi level at the valence-band top.", "At a charge of 0 the defect can capture a hole from the valence-band top, which frees 2.74 eV. Its luminescence isn't settled, since its levels aren't, so these numbers are only for information. The atoms then move, by 7.1 amu^½ Å in mass-weighted distance, and give 0.99 eV to phonons, so the emission peaks at 1.76 eV. Of that relaxation, 0.28 eV is the correction for the cell's size, mostly for the ions' polarisation beyond it. The motion and its forces are only those within the cell. By the forces that set off that motion, the phonons' mean energy is 59 meV, and so the Huang–Rhys factor is 17. That makes the band 0.57 eV wide at half its height in the cold, and 0.63 eV at 300 K. The two states' parabolas cross 0.78 eV up, which is the classical barrier to capture without light. Any error in HSE06's gap passes into these energies.", "At a charge of −1 at least one starting structure didn't settle, or rearranged the whole cell, and is left out.", "These further numbers aren't settled. Another state at a charge of −1 isn't counted, since the whole cell rearranged. If it is counted, then by r²SCAN+rVV10's own states, at +1, 0 and −1, without the trapped one, (+1/−1) lies 0.81 eV below the conduction-band bottom."], "on_the_method": {"known_error": "This sort of defect wasn't checked systematically, but donors' levels deeper than 0.1 eV were 0.4 eV from measured ones on average, and anion vacancies' 0.6 eV; formation energies were 0.5 eV off for Schottky and Frenkel pairs, nearly all in halides, and a like calculation of neutral oxygen vacancies was 0.8 eV off."}}, "run_times": {"this_property": ["Our DFT code, r²SCAN single point (28 atoms, 36 k-points): 7 s on 4 vCPUs (AMD EPYC 9R45).", "Our DFT code, r²SCAN single point (28 atoms, 120 k-points): 10 s on 16 vCPUs (AMD EPYC).", "Our DFT code, r²SCAN single point with band energies, 2 runs (28 atoms, 36 k-points): 8 s (bands at 16 k-points) and 14 s (bands at 92 k-points) on 16 vCPUs (AMD EPYC).", "Our DFT code, HSE06 single point with band energies (28 atoms, 36 k-points, bands at 1 k-point): 3.2 min on 16 vCPUs (Intel Xeon).", "Our DFT code, r²SCAN single point with band energies (28 atoms, 60 k-points, bands at 4 k-points): 12 s on 16 vCPUs (Intel Xeon).", "Our DFT code, r²SCAN DFPT Γ-point phonons, permittivity and Born charges with their ground state (28 atoms, 48 k-points, further k-points of its own for the field's response): 1.9 min on 16 vCPUs (Intel Xeon).", "pydefect, finite-size charge corrections, 24 runs: 2 to 7 s each on 4 vCPUs, summing to 83 s.", "Its runs, timed or not, include those on the perfect crystal, and any on an element, but not those behind its hull of competing phases."]}}